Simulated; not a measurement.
{"formula": "BaCu2Zn3", "space_group": "P6/mmm", "property": "plasma frequency and Fermi velocity", "method": {"name": "r²SCAN", "program": "The DFT code and BoltzTraP2 26.3.1", "known_error": "In our tests on 28 metals, its plasma frequencies missed the measured ones by 13% in the median and were mostly too high, most of all in the magnets Fe and FeSn, at 1.7 and 2.6 times the measured."}, "notes": ["BoltzTraP2 interpolated the bands from 396 irreducible k-points. The sums over the Fermi surface are at 300 K, without spin–orbit coupling. The plasma frequency is Drude's, unscreened. All electrons are taken to have one mean free path λ, which isn't calculated. Correlations that make electrons heavier are left out."], "caution": "The crystal's structure or ground state is in some doubt; see the notes after the results.", "structure": {"cell": {"a": 5.619, "c": 4.057}, "sites": [["Ba", "1a", 0, 0, 0], ["Cu", "2c", "1/3", "2/3", 0], ["Zn", "3g", 0.5, 0, 0.5]], "relaxed_in": "r²SCAN", "starting_structure": "a calculated one from the Alexandria database"}, "values": {"plasma_frequency_eV": 5.62, "rms_fermi_velocity_1e5_m_per_s": 6.73, "resistivity_times_mean_free_path_1e-16_ohm_m2": 11.5, "lowest_plasma_frequency_eV": 4.61, "highest_plasma_frequency_eV": 7.24, "resistivity_times_mean_free_path_along_best_axis_1e-16_ohm_m2": 7.76, "resistivity_times_mean_free_path_along_worst_axis_1e-16_ohm_m2": 15.0}, "ground_state": {"method": "r²SCAN", "program": "dft", "energy_above_hull_meV_per_atom": 86, "magnetic_order": "none"}, "notes_on_the_results": {"notes": ["The plasma frequency is 4.61 eV in the ab plane and 7.24 along c, with a root mean square of 5.62. On their own k-mesh, these sums have 0.49 states per eV and atom at the Fermi level.", "The resistivity times λ is 15.0 × 10⁻¹⁶ Ω m² in the ab plane and 7.76 along c, with a harmonic mean of 11.5.", "The remaining notes are on the crystal's structure and ground state.", "The crystal lies 86 meV per atom above another structure of this formula, one from Alexandria in space group Cmcm."]}, "run_times": {"this_property": ["r²SCAN single point with band energies, 4 runs (6 atoms, 490 k-points): from 18 s (bands at 171 k-points) to 32 s (bands at 320 k-points) on 4 vCPUs (Intel Xeon), summing to 93 s.", "r²SCAN single point with band energies (6 atoms, 490 k-points, bands at 396 k-points): 4 s on 16 vCPUs (AMD EPYC).", "BoltzTraP2, band interpolation and Boltzmann transport, 3 runs (6 atoms, 4 bands): from 11 s (171 irreducible k-points) to 14 s (84 irreducible k-points) on 4 vCPUs (AMD EPYC), summing to 38 s.", "Together these used 9.8 vCPU-minutes."]}}